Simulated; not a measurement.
{"formula": "TiCo2Ir", "space_group": "P4/mmm", "property": "relaxed structure and formation energy", "method": {"name": "r²SCAN", "program": "dft", "known_error": "On magnetic metals in our tests, it missed measured formation enthalpies by 0.08 eV per atom and volumes by 2% on average. Its competing phases and elements may have used any of our builds. Put on one zero, their energies agreed within 0.13 meV per atom in nine of ten, but about one magnetic run in fifty ended in another state."}, "notes": ["A learned potential took the relaxation's first steps, and DFT finished it. No distortion of lower symmetry was looked for, except any that an order of spins or orbitals brings, so the crystal may be unstable against one.", "The values with spin–orbit coupling rest on a further run, with no atom moved and the spins started along c. All the others leave it out.", "The hull is built from a list of measured and predicted phases of these elements, in the same method. Most of those were relaxed by a learned potential and then loosely by DFT, which in a few left the potential's cell as it was.", "In our tests the cohesive energies of 22 transition metals missed by 0.4 eV per atom on average, and a compound carries its elements' errors in proportion.", "The states at the Fermi level are averaged over about 0.1 eV.", "The formation energy is relative to ω-Ti (lower in r²SCAN than its usual form), ferromagnetic fcc Co (lower in r²SCAN than its usual form) and fcc Ir.", "Our list of phases has no other structure of this formula, so none was compared.", "r²SCAN puts the magnetic metals Cr, Fe and Co too low in energy beside many of their compounds, so one that has been made can seem unstable, most of all where that element is among its competing phases. In our tests, the formation energies of CoSb, Co₂P, Zr₂Co, HfCo₂, FeGe, FeSi and Cr₃Si lay about 0.1 to 0.2 eV per atom above measured ones, but those of Pt's alloys with Cr or Fe (CrPt₃, FePt, FePt₃ and Fe₃Pt) lay about as far below.", "r²SCAN can give a metal moments that are too large, or that the real one lacks, and can choose the wrong order."], "caution": "Some of these results are doubtful; see the notes after them.", "structure": {"cell": {"a": 3.651, "c": 3.833}, "sites": [["Ti", "1a", 0, 0, 0], ["Co", "2e", 0, 0.5, 0.5], ["Ir", "1c", 0.5, 0.5, 0]], "relaxed_in": "r²SCAN", "before_relaxation": {"source": "a calculated one from the Open Quantum Materials Database", "space_group": "P4/mmm", "cell": {"a": 3.686, "c": 3.665}, "sites": [["Ti", "1a", 0, 0, 0], ["Co", "2e", 0, 0.5, 0.5], ["Ir", "1c", 0.5, 0.5, 0]]}}, "values": {"formation_energy_eV_per_atom": -0.401, "energy_above_hull_meV_per_atom": 77, "cohesive_energy_eV_per_atom": 5.72, "band_gap_eV": 0.0, "states_at_fermi_level_per_eV_per_atom": 0.65, "unenhanced_sommerfeld_coefficient_mJ_per_K2_per_mol_of_atoms": 1.52, "density_g_per_cm3": 11.63, "volume_Å3_per_atom": 12.77, "magnetic_order": "ferromagnetic", "kind_of_order_is_decided_in_this_method": false, "net_moment_μB_per_formula_unit": 2.79, "formation_energy_with_spin_orbit_eV_per_atom": -0.398, "band_gap_with_spin_orbit_eV": 0.0, "states_at_fermi_level_with_spin_orbit_per_eV_per_atom": 0.67, "dimensions_of_bonding": 3, "is_polar": false, "nearest_neighbours_Å": {"Co–Co": 2.58, "Ti–Ir": 2.58}, "neighbours": {"Ti": "4 Ir at 2.58 Å and 8 Co at 2.65 Å [cuboctahedron]", "Co": "4 Co at 2.58 Å, 4 Ti at 2.65 Å and 4 Ir at 2.65 Å [cuboctahedron]", "Ir": "4 Ti at 2.58 Å and 8 Co at 2.65 Å [cuboctahedron]"}, "shortest_distances_of_other_pairs_Å": {"Ti–Ti": 3.65, "Ir–Ir": 3.65}, "lowest_mixture_of_other_formulas": [{"formula": "TiIr", "space_group": "Cmmm", "share_of_atoms": 0.5, "formation_energy_eV_per_atom": -0.957, "structure_is_from": "OQMD"}, {"formula": "Co", "share_of_atoms": 0.5}], "energy_above_that_mixture_meV_per_atom": 77}, "notes_on_the_results": {"notes": ["The magnetic order is undecided, since the lowest states are too close to rank with confidence."]}, "run_times": {"relaxation_and_ground_state": ["The learned potential PET-OMat, first guess at the structure, which DFT may not use (4 atoms): 8 s on 4 vCPUs (AMD EPYC).", "r²SCAN single point, 2 runs (4 atoms, spin-polarised): 5 s (180 k-points) and 25 s (588 k-points, light settings) on 4 vCPUs.", "r²SCAN relaxation (4 atoms, 686 k-points, spin-polarised, 6 steps): 9 s on 4 vCPUs (AMD EPYC).", "r²SCAN relaxation, 5 runs (spin-polarised): from 9 s (8 atoms, 968 k-points, 4 steps) to 22 s (4 atoms, 3,888 k-points, 6 steps) on 16 vCPUs, summing to 86 s.", "r²SCAN single point, 17 runs: from 3 s (4 atoms, 588 k-points, light settings) to 3.0 min (16 atoms, 196 k-points, spin-polarised, light settings) on 4 vCPUs, summing to 8.4 min.", "r²SCAN single point with band energies (4 atoms, 3,888 k-points, bands at 370 k-points, spin-polarised): 17 s on 16 vCPUs (Intel Xeon).", "r²SCAN single point with density of states (4 atoms, 2,662 k-points, spin-polarised): 11 s on 4 vCPUs (AMD EPYC).", "r²SCAN+SOC single point with density of states (4 atoms, 2,662 k-points): 30 s on 16 vCPUs (Intel Xeon).", "Together these used 73 vCPU-minutes."]}}